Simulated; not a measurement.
{"formula": "Ti3.75Zr1.25Ge3", "space_group": "P6_3/mcm", "property": "random alloy", "of": {"alloy": "(Ti1-xZrx)5Ge3", "x": 0.25}, "method": {"name": "r²SCAN on a special quasirandom cell of 64 atoms, at 0 K and without the entropy of mixing", "program": "The DFT code, and icet 4.0 for the arrangement", "known_error": "We have no test on such alloys, and in our tests on eight alloys of two metals, the mixing energy missed the measured or fitted one by 17 meV per atom on average, and by 48 in Cu–Au."}, "notes": ["Neither end member was found to have moments, and the cell was calculated without spin.", "Zr is spread evenly over 2 kinds of site, though real atoms may prefer one.", "The formation energy is relative to ω-Zr (lower in r²SCAN than its usual form), ω-Ti (lower in r²SCAN than its usual form) and diamond Ge."], "structure": {"cell": {"a": 7.695, "c": 5.318}, "sites": [[{"Ti": 0.75, "Zr": 0.25}, "4d", "1/3", "2/3", 0], [{"Ti": 0.75, "Zr": 0.25}, "6g", 0.2525, 0, 0.25], ["Ge", "6g", 0.6116, 0, 0.25]], "relaxed_in": "r²SCAN", "starting_structure": "one between the relaxed Ti5Ge3 and Zr5Ge3, both begun in the structure of Ti5Ge3, which is a measured one from the Crystallography Open Database"}, "values": {"mixing_energy_meV_per_atom": 30.7, "interaction_parameter_eV_per_shared_site": 0.262, "formation_energy_eV_per_atom": -0.75, "density_g_per_cm3": 6.23, "volume_Å3_per_atom": 17.04, "volume_above_vegards_law_percent": 0.7}, "ground_state": {"method": "r²SCAN", "program": "dft", "energy_above_hull_meV_per_atom": 55}, "notes_on_the_results": {"notes": ["Among measured and predicted phases the hull is of Ti5Ge3 (P6_3/mcm), ZrTiGe (P4/nmm) and Zr2Ti3Ge4 (P2_1/c), and lies 24 meV per atom below the end members in this structure, from which the mixing energy is taken.", "The mixing energy takes the end members on the cell's own k-points, and would be 30.8 meV per atom with them on their usual meshes. In our tests on small cells of metals, the k-points left errors of up to 4 meV per atom in the mixing energy.", "The structure is the supercell's average, in Ti5Ge3's symmetry, and the atoms lie up to 0.17 Å from its sites. A learned potential took the relaxation's first steps, and DFT finished it."]}, "run_times": {"this_property": ["r²SCAN single point, 10 runs (16 atoms): from 8 s (175 k-points, light settings) to 38 s (175 k-points, spin-polarised, light settings) on 4 vCPUs (AMD EPYC), summing to 3.4 min.", "r²SCAN single point, 3 runs (spin-polarised, light settings): from 9 s (16 atoms, 175 k-points) to 50 s (32 atoms, 100 k-points) on 16 vCPUs (AMD EPYC), summing to 96 s.", "r²SCAN relaxation (16 atoms, 175 k-points, 5 steps): 8 s on 16 vCPUs (AMD EPYC).", "r²SCAN single point with band energies (16 atoms, 216 k-points, bands at 104 k-points): 13 s on 16 vCPUs (AMD EPYC).", "The learned potential PET-MAD, first guess at the structure, which DFT may not use (16 atoms): 9 s on 4 vCPUs (AMD EPYC).", "r²SCAN single point, 7 runs (16 atoms): from 17 s (175 k-points, light settings) to 3.1 min (400 k-points) on 4 vCPUs (Intel Xeon), summing to 8.3 min.", "r²SCAN single point (64 atoms, 100 k-points): 6.5 min on 16 vCPUs (Intel Xeon).", "r²SCAN relaxation, 3 runs: from 13 s (16 atoms, 175 k-points, 5 steps) to 3.4 min (64 atoms, 40 k-points, 4 steps) on 16 vCPUs (Intel Xeon), summing to 3.8 min.", "r²SCAN single point with band energies (16 atoms, 175 k-points, bands at 78 k-points): 20 s on 16 vCPUs (Intel Xeon).", "The learned potential PET-MAD, relaxations of the shaken end members, with the choice of their supercell (64 atoms): 21 s on 4 vCPUs (AMD EPYC).", "icet and the learned potential PET-MAD, search for a special quasirandom structure, and its relaxation to start DFT from (64 atoms): 35 s on 4 vCPUs (AMD EPYC).", "Together these used 4.2 vCPU-hours.", "Its runs, timed or not, include those on its pure end members."]}}